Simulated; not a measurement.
{"formula": "NiPd3Al4", "space_group": "P4/mmm", "property": "plasma frequency and Fermi velocity", "method": {"name": "r²SCAN", "program": "The DFT code and BoltzTraP2 26.3.1", "known_error": "In our tests on 28 metals, its plasma frequencies missed the measured ones by 13% in the median and were mostly too high, most of all in the magnets Fe and FeSn, at 1.7 and 2.6 times the measured."}, "notes": ["BoltzTraP2 interpolated the bands from 3036 irreducible k-points. The sums over the Fermi surface are at 300 K, without spin–orbit coupling. The plasma frequency is Drude's, unscreened. All electrons are taken to have one mean free path λ, which isn't calculated. Correlations that make electrons heavier are left out."], "structure": {"cell": {"a": 2.986, "c": 12.2}, "sites": [["Ni", "1a", 0, 0, 0], ["Pd", "1b", 0, 0, 0.5], ["Pd", "2g", 0, 0, 0.2416], ["Al", "2h", 0.5, 0.5, 0.1121], ["Al", "2h", 0.5, 0.5, 0.3712]], "relaxed_in": "r²SCAN", "starting_structure": "a calculated one from the Alexandria database"}, "values": {"plasma_frequency_eV": 7.4, "rms_fermi_velocity_1e5_m_per_s": 9.4, "resistivity_times_mean_free_path_1e-16_ohm_m2": 8.59, "lowest_plasma_frequency_eV": 6.99, "highest_plasma_frequency_eV": 7.6, "resistivity_times_mean_free_path_along_best_axis_1e-16_ohm_m2": 8.09, "resistivity_times_mean_free_path_along_worst_axis_1e-16_ohm_m2": 9.8}, "ground_state": {"method": "r²SCAN", "program": "dft", "energy_above_hull_meV_per_atom": 35, "magnetic_order": "none"}, "notes_on_the_results": {"notes": ["The plasma frequency is 7.60 eV in the ab plane and 6.99 along c, with a root mean square of 7.40. On their own k-mesh, these sums have 0.32 states per eV and atom at the Fermi level.", "The resistivity times λ is 8.09 × 10⁻¹⁶ Ω m² in the ab plane and 9.80 along c, with a harmonic mean of 8.59."]}, "run_times": {"this_property": ["r²SCAN single point with band energies, 2 runs (8 atoms, 392 k-points): 13 s (bands at 84 k-points) and 18 s (bands at 198 k-points) on 4 vCPUs (AMD EPYC).", "r²SCAN single point with band energies, 8 runs (8 atoms, 392 k-points): from 7 s (bands at 320 k-points) to 19 s (bands at 1,518 k-points) on 16 vCPUs (AMD EPYC), summing to 1.7 min.", "BoltzTraP2, band interpolation and Boltzmann transport, 5 runs (8 atoms, 5 bands): from 12 s (84 irreducible k-points) to 71 s (3,036 irreducible k-points) on 4 vCPUs, summing to 2.2 min.", "Together these used 38 vCPU-minutes."]}}